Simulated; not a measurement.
{"formula": "TiMo3Mn2B4", "space_group": "Amm2", "property": "magnetic ground state among collinear orders", "method": {"name": "r²SCAN", "program": "dft", "known_error": "On metals of V to Ni other than oxides and halides in our tests, it told rightly whether a magnet has a net moment or is an antiferromagnet in 82 of 96, made strong magnets' net moments 14% too large on average, and gave moments to 13 of 22 that have no magnetic order. Its competing phases and elements may have used any of our builds. Put on one zero, their energies agreed within 0.13 meV per atom in nine of ten, but about one magnetic run in fifty ended in another state."}, "notes": ["The moments are spins alone, and a site's is that within a sphere whose radius is about 0.4 of its atom's shortest bond.", "A label such as Mo1 counts that element's sites, in the structure's order.", "Plain r²SCAN's moments in the antiferromagnetic metals that we tested were about right where the measured ones are large, but 1 to 2 μB too high where those are about 2 μB or less. Plain r²SCAN also gives moments, small or large, to many metals that have no magnetic order."], "caution": "Some of these results are doubtful; see the notes after them.", "values": {"magnetic_order": "antiferromagnetic", "kind_of_order_is_decided_in_this_method": true, "net_moment_μB_per_formula_unit": 0.0, "site_moments_μB": {"Ti": [0.23, -0.23], "Mo1": [0.19, -0.19], "Mo2": [0.05, -0.05], "Mn": [2.64, -2.64], "B2": [0.03, -0.03]}, "list_of_orders": [{"order": "the ground state's order (spins opposed in none of the Mn–Mn pairs at 3.15 Å, none at 4.04 Å, 2/3 at 4.14 Å and all at 5.82 Å)", "energy_meV_per_magnetic_atom": -2.7}, {"order": "parallel spins", "energy_meV_per_magnetic_atom": 0}, {"order": "spins opposed in none of the Mn–Mn pairs at 3.15 Å, all at 4.04 Å, 1/3 at 4.14 Å and all at 5.82 Å", "energy_meV_per_magnetic_atom": 4.7}, {"order": "spins opposed in none of the Mn–Mn pairs at 3.15 Å, none at 4.04 Å, 2/3 at 4.14 Å and half at 5.82 Å", "energy_meV_per_magnetic_atom": 5.0}, {"order": "spins opposed in all of the Mn–Mn pairs at 3.15 Å, all at 4.04 Å, 1/3 at 4.14 Å and all at 5.82 Å", "energy_meV_per_magnetic_atom": 87}]}, "structure": {"cell": {"a": 3.165, "b": 8.159, "c": 8.248}, "sites": [["Ti", "2a", 0, 0, 0], ["Mo", "2a", 0, 0, 0.3577], ["Mo", "4d", 0, 0.1776, 0.6785], ["Mn", "4e", 0.5, 0.2481, 0.9277], ["B", "2b", 0.5, 0, 0.5662], ["B", "2b", 0.5, 0, 0.7883], ["B", "4e", 0.5, 0.1101, 0.1777]], "relaxed_in": "r²SCAN", "starting_structure": "a calculated one, made by putting other elements into a structure from the Materials Project or the Crystallography Open Database and relaxing it with the learned potential PET-OMat"}, "ground_state": {"method": "r²SCAN", "program": "dft", "energy_above_hull_meV_per_atom": 24}, "notes_on_the_results": {"notes": ["By their coarse meshes of k-points, the list's energies can be several meV off.", "Spins are parallel out to 4.05 Å, and opposed in 2/3 of the Mn–Mn pairs at 4.12 Å and in none at 5.14 Å. The spins form alternating (001) layers, 4.1 Å apart.", "This is the lowest state found from 13 collinear starts. The list's distances and energies, per Mn, are from rougher runs with fewer k-points, on the structure relaxed from parallel spins. With the two compared states relaxed and with the full k-points, this state lies 5.4 meV per Mn below parallel spins. The list leaves out further states, from +9.3 up."]}}